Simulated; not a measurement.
{"title": "Be dissolved in Al₃Sc", "series": ["Be in intermetallic compounds, on a host atom's site", "Guests in Al₃Sc, on the Al site", "Guests in Al₃Sc, on the Sc site"], "method": "Plane-wave PAW DFT in our DFT code, in a neutral periodic cell of the ideal crystal, of fixed size, at 0 K, with no zero-point energy or spin–orbit coupling. The learned potential PET-OMat-S 1.0 proposed starting structures, and gives none of the values. r²SCAN relaxed them with quicker settings: a 2×2×2 k-mesh, a smearing of 0.2 eV, coarser grids, larger cores for a host's late metals, and plane waves that fade out around 390 eV. r²SCAN's energies are single points at those structures, on a 6×6×6 mesh (interpolated from a coarser one) with that cutoff at 390 eV and a search for lower electronic and magnetic states, and are extrapolated from a smearing of 0.1 eV to none. PBEsol, RPBE and optB86b-vdW gave single points on the coarse mesh, with spin only where r²SCAN has moments and with those structures stretched to each one's own lattice, and take r²SCAN's correction for the mesh.", "definitions": "A solution energy is that of putting one guest atom in the crystal, and is positive where that costs energy. The guest comes from hexagonal close-packed Be. A removed host atom goes to a reservoir at either of two limits. Each is where the host meets that pure element (face-centred cubic Al; hexagonal close-packed Sc) or, if that comes first, where the other element's vacancies cost nothing. Each method has its own limits, which are named as in r²SCAN. These are outer bounds, which ignore antisites, the host's other compounds and any that the guest would form. A relaxation volume is by how much the defect would swell a free crystal, from the cell's pressure. The strain energy is roughly what that swelling would take off the solution energy, and hasn't been taken off. A route's highest saddle includes the making of any vacancy, and so is its activation energy in equilibrium, along its easiest direction. Routes and sites that aren't listed aren't compared, and may be lower.", "known_errors": "These solution energies haven't been checked against measurements. In compounds, activation energies were on average 51% off the measured ones, and 9 of 10 were too high. That misses our mark for the values. In tests, a final mesh 1.6 times as dense moved 9 solution energies by 0.03 eV on average (0.9% of their size, and 0.06 eV at most). Cells of twice the size moved 15 solution energies by 0.05 eV on average (1.4% of their size, and 0.19 eV at most). VASP in our DFT code's place moved 9 solution energies by 0.01 eV on average (0.3% of their size, and 0.03 eV at most).", "host": {"name": "Al₃Sc", "structure": "Cu₃Au type", "space_group": "Pm-3m (221)", "r²SCAN lattice constants, Å": [4.087, 4.087, 4.087], "r²SCAN bulk modulus, GPa": 94, "supercell": "108 sites, at least 12.26 Å from their images", "formation energy, eV per atom": {"r²SCAN": -0.49, "PBEsol": -0.47, "RPBE": -0.44, "optB86b-vdW": -0.48}, "r²SCAN mean Bader charges, e": {"Al": -0.42, "Sc": 1.25}, "r²SCAN chemical potentials, in eV from the pure elements'": {"Al-rich": {"Al": 0.0, "Sc": -1.97}, "Sc-rich": {"Al": -0.66, "Sc": 0.0}}}, "sites": {"on the Al site": {"solution energy, eV": {"against pure Al": {"r²SCAN": 0.72, "PBEsol": 0.71, "RPBE": 0.68, "optB86b-vdW": 0.69}, "Al-rich": {"r²SCAN": 0.72, "PBEsol": 0.71, "RPBE": 0.68, "optB86b-vdW": 0.69}, "Sc-rich": {"r²SCAN": 0.06, "PBEsol": 0.07, "RPBE": 0.1, "optB86b-vdW": 0.05}}, "agreement": "r²SCAN, PBEsol, RPBE and optB86b-vdW put its value against pure Al from 0.68 to 0.72 eV, a spread of 6% of r²SCAN's value.", "in r²SCAN": {"guest's nearest atoms' distances, Å": {"Al": [2.84, 2.84, 2.84, 2.84, 2.84, 2.84, 2.84, 2.84], "Sc": [2.87, 2.88, 2.88, 2.88]}, "guest's Bader charge, e": -0.01, "guest's Bader volume, Å³": 12.2, "guest's moment, μB": 0.0, "relaxation volume, Å³": -5.4, "those distances in the perfect crystal, Å": {"Al": [2.89, 2.89, 2.89, 2.89, 2.89, 2.89, 2.89, 2.89], "Sc": [2.89, 2.89, 2.89, 2.89]}, "guest's distance from the site, Å": 0.0, "largest move of a host atom, Å": 0.05, "strain energy of the fixed cell, eV": 0.0, "atoms around the guest (x y z from it, Å)": "Al -2.00 0.00 -2.01; Al -2.00 0.00 2.01; Al 0.00 2.00 -2.01; Al 0.00 -2.00 -2.01; Al 2.00 0.00 -2.01; Al 0.00 -2.00 2.01; Al 2.00 0.00 2.01; Al 0.00 2.00 2.01; Sc -2.03 2.03 0.00; Sc -2.03 -2.03 0.00; Sc 2.03 -2.03 0.00; Sc 2.03 2.03 0.00"}}, "on the Sc site": {"solution energy, eV": {"against pure Sc": {"r²SCAN": 3.62, "PBEsol": 3.5, "RPBE": 3.23, "optB86b-vdW": 3.47}, "Al-rich": {"r²SCAN": 1.65, "PBEsol": 1.6, "RPBE": 1.48, "optB86b-vdW": 1.55}, "Sc-rich": {"r²SCAN": 3.62, "PBEsol": 3.5, "RPBE": 3.23, "optB86b-vdW": 3.47}}, "agreement": "r²SCAN, PBEsol, RPBE and optB86b-vdW put its value against pure Sc from 3.23 to 3.62 eV, a spread of 11% of r²SCAN's value.", "in r²SCAN": {"guest's nearest atoms' distances, Å": {"Al": [2.76, 2.76, 2.78, 2.78, 2.78, 2.79, 2.79, 2.8, 2.8, 2.8, 2.81, 2.81]}, "guest's Bader charge, e": 0.41, "guest's Bader volume, Å³": 9.6, "guest's moment, μB": 0.0, "relaxation volume, Å³": -5.8, "those distances in the perfect crystal, Å": {"Al": [2.89, 2.89, 2.89, 2.89, 2.89, 2.89, 2.89, 2.89, 2.89, 2.89, 2.89, 2.89]}, "guest's distance from the site, Å": 0.03, "largest move of a host atom, Å": 0.11, "strain energy of the fixed cell, eV": 0.01, "atoms around the guest (x y z from it, Å)": "Al 0.01 -1.95 1.96; Al -1.96 -1.94 -0.01; Al 1.98 -1.94 -0.01; Al -1.96 0.03 1.96; Al 0.01 -1.94 -1.98; Al 1.98 0.03 1.96; Al -1.96 0.03 -1.98; Al 0.01 2.00 1.96; Al 1.98 0.03 -1.98; Al -1.96 2.00 -0.01; Al 1.98 2.00 -0.01; Al 0.01 2.00 -1.98"}}}, "compared": {"Al-rich": {"lowest of these sites": {"r²SCAN": "Al site", "PBEsol": "Al site", "RPBE": "Al site", "optB86b-vdW": "Al site"}, "each route's highest saddle over the guest on its lowest site, eV": {"by Al vacancies": {"r²SCAN": 2.68, "PBEsol": 2.68, "RPBE": 2.36, "optB86b-vdW": 2.51}}}, "Sc-rich": {"lowest of these sites": {"r²SCAN": "Al site", "PBEsol": "Al site", "RPBE": "Al site", "optB86b-vdW": "Al site"}, "each route's highest saddle over the guest on its lowest site, eV": {"by Al vacancies": {"r²SCAN": 2.02, "PBEsol": 2.04, "RPBE": 1.78, "optB86b-vdW": 1.87}}}}, "run_times": ["r²SCAN relaxation of the perfect supercell, in our DFT code (108 atoms): 33 s on 16 vCPUs (AMD EPYC).", "r²SCAN single points at the full cutoff, on the fine mesh with a search for lower electronic states, and on the coarse mesh, in our DFT code (108 atoms): 453 s on 16 vCPUs (AMD EPYC).", "single points in PBEsol, RPBE, optB86b-vdW, in our DFT code (108 atoms): 71 s on 8 vCPUs (AMD EPYC).", "relaxations of a reference crystal or molecule in each functional, in our DFT code, 8 runs (1 to 4 atoms): 5 to 22 s each on 8 vCPUs (AMD EPYC, Intel Xeon).", "a search for single sites' forms with the learned potential PET-OMat-S 1.0, which only proposes structures, 2 runs (108 atoms): 79 to 112 s each on 4 vCPUs (AMD EPYC).", "r²SCAN relaxations of one site, in our DFT code, 2 runs (108 atoms): 41 to 89 s each on 8 vCPUs (AMD EPYC).", "r²SCAN single points at the full cutoff, on the fine mesh with a search for lower electronic states, and on the coarse mesh, in our DFT code, 2 runs (108 atoms): 26 s each on one H100.", "single points in PBEsol, RPBE, optB86b-vdW, in our DFT code, 2 runs (108 atoms): 9 to 10 s each on one H100."]}